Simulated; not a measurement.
{"formula": "Ra3HgNb2O9", "space_group": "P-3m1", "property": "refractive index and optical absorption", "method": {"name": "r²SCAN by independent particles, moved to HSE06's gap, without excitons, local fields, phonons or spin–orbit coupling", "program": "dft", "known_error": "In our tests on 54 crystals with direct gaps over 1.2 eV, it missed the refractive index measured below the gap by 3% on average, while Abbe numbers were about a quarter too high, and absorption near the edge was often only half the measured."}, "notes": ["If p, d or f levels of Hg form a band edge, spin–orbit coupling mixes them, which can brighten a weak or forbidden transition, though not one that parity forbids.", "The onsets share the error of HSE06's gap. In our tests on 35 oxides of early transition metals to which it gave over 4 eV, HSE06's gap was always wider than the measured one, mostly an edge of absorption, by 1.0 eV on average.", "The remaining notes are on the crystal's structure and ground state.", "Nearly all the compounds of Ra from which the hull is built are copies of like elements' compounds, so a missing competing phase is likelier than usual.", "In a wide-gap oxide of Ti, V, Nb, Ta, Mo or W, the gap in r²SCAN is typically 0 to 15% below the measured edge of absorption, by our tests."], "caution": "Some of these results are doubtful; see the notes after them.", "values": {"refractive_index_at_long_wavelengths": 2.16, "electronic_permittivity": 4.69, "refractive_index_at_589_nm": 2.23, "refractive_index_at_589_nm_by_polarisation": {"across c": 2.23, "along c": 2.21}, "birefringence_at_long_wavelengths": 0.018, "birefringence_at_589_nm": 0.019, "abbe_number": 26, "onset_of_direct_absorption_at_1_per_μm_eV": 4.51, "onset_above_band_gap_eV": 0.24, "onset_of_direct_absorption_at_10_per_μm_eV": 4.66, "direct_absorption_at_589_nm_per_μm": 0, "efficiency_of_an_ideal_solar_cell_0.5_μm_thick_by_direct_absorption_percent": 0.0}, "structure": {"cell": {"a": 5.988, "c": 7.421}, "sites": [["Ra", "1a", 0, 0, 0], ["Ra", "2d", "1/3", "2/3", 0.3339], ["Hg", "1b", 0, 0, 0.5], ["Nb", "2d", "1/3", "2/3", 0.8341], ["O", "3e", 0.5, 0, 0], ["O", "6i", 0.1794, 0.8206, 0.6916]], "relaxed_in": "r²SCAN", "starting_structure": "a guess, made by putting other elements into a known structure and scaling its cell"}, "ground_state": {"method": "r²SCAN", "program": "dft", "energy_above_hull_meV_per_atom": 8, "magnetic_order": "none"}, "notes_on_the_results": {"notes": ["Every transition is moved up by 1.00 eV, which makes the least direct gap 4.38 eV, as in HSE06. The band gap in HSE06 is 4.27 eV, and without phonons nothing is absorbed between the two.", "The transition across r²SCAN's least direct gap, at A, is weak: its Kane energy 2|p|²/m is 0.37 eV, as a mean over polarisations (0.55 across c and 0.00 along c). That is summed over the 2 transitions within about 0.03 eV of the lowest. The first transition at that point whose mean Kane energy is 1 eV or more lies 1.28 eV higher.", "The polarisations' onsets lie close together: their spread, from where one reaches 1 per μm to where all do, is 0.06 eV.", "Up to 11 eV, the mean ε₂, smoothed by 0.1 eV, has peaks of 7.6 at 5.9 eV and 4.4 at 9.0 eV.", "Spin–orbit coupling, which is left out, narrows the least direct gap by 0.09 eV, and may move the onsets by as much."]}, "run_times": {"this_property": ["HSE06 single point with band energies (15 atoms, 36 k-points, bands at 5 k-points): 35 s on 16 vCPUs (Intel Xeon).", "r²SCAN single point with independent-particle optics, 2 runs (15 atoms, 100 k-points): 26 s (1 k-point for the optics, 50 empty bands) and 19 min (74 empty bands, k·p interpolation between the k-points) on 4 vCPUs (Intel Xeon).", "Together these used 87 vCPU-minutes."]}}